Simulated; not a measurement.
{"formula": "Ba2MgTe3O12", "space_group": "R-3m", "property": "relaxed structure and formation energy", "method": {"name": "r²SCAN", "program": "our DFT code", "known_error": "On oxides and halides in our tests, it missed measured formation enthalpies by 0.07 eV per atom and volumes by 1% on average. Its competing phases and elements may have used any of our builds. Put on one zero, their energies agreed within 0.13 meV per atom in nine of ten, but about one magnetic run in fifty ended in another state."}, "notes": ["A learned potential took the relaxation's first steps, and DFT finished it. No distortion of lower symmetry was looked for, except any that an order of spins or orbitals brings, so the crystal may be unstable against one.", "The values with spin–orbit coupling rest on a further run, with no atom moved. All the others leave it out. In our tests on six compounds, our DFT code and VASP differed by 0.01 eV per atom on average in the coupling's effect on the formation energy.", "The hull is built from a list of measured and predicted phases of these elements, in the same method. Most of those were relaxed by a learned potential and then loosely by DFT, which in a few left the potential's cell as it was.", "A label such as O1 counts that element's sites, in the structure's order.", "The formation energy is relative to bcc Ba, hcp Mg, trigonal Te and O₂ molecules.", "Our list of phases has no other structure of this formula, so none was compared.", "The gap in r²SCAN is typically 20 to 30% too narrow, by our tests."], "values": {"formation_energy_eV_per_atom": -1.836, "energy_above_hull_meV_per_atom": 55, "cohesive_energy_eV_per_atom": 4.43, "band_gap_eV": 2.48, "gap_is_direct": false, "least_direct_gap_eV": 2.83, "density_g_per_cm3": 5.53, "volume_Å3_per_atom": 14.57, "magnetic_order": "none", "formation_energy_with_spin_orbit_eV_per_atom": -1.824, "band_gap_with_spin_orbit_eV": 2.49, "least_direct_gap_with_spin_orbit_eV": 2.84, "dimensions_of_bonding": 3, "is_polar": false, "nearest_neighbours_Å": {"Te–O": 1.85, "Mg–O": 2.04, "Ba–O": 2.79}, "neighbours": {"Ba": "9 O (3 at 2.79, 3 at 3.18 and 3 at 3.33 Å) [6 more O at 3.73 Å]", "Mg": "6 O at 2.04 Å [MgO₆ octahedron, angles 84 to 96°]", "Te": "6 O (2 at 1.85 and 4 at 1.96 Å) [TeO₆ octahedron, angles 85 to 95°]", "O1": "2 Te at 1.96 Å (136° apart) and 2 Ba at 3.18 and 3.33 Å", "O2": "1 Te at 1.85 Å, 1 Mg at 2.04 Å and 1 Ba at 2.79 Å"}, "lowest_mixture_of_other_formulas": [{"formula": "BaTeO4", "space_group": "Pbcn", "share_of_atoms": 0.667, "formation_energy_eV_per_atom": -1.948, "structure_is_from": "the Materials Project"}, {"formula": "MgTeO4", "space_group": "P2/c", "share_of_atoms": 0.333, "formation_energy_eV_per_atom": -1.775, "structure_is_from": "the Materials Project"}], "energy_above_that_mixture_meV_per_atom": 55}, "structure": {"cell": {"a": 7.28, "c": 17.138}, "sites": [["Ba", "6c", 0, 0, 0.3505], ["Mg", "3a", 0, 0, 0], ["Te", "9d", 0.5, 0, 0.5], ["O", "18h", 0.1307, 0.8693, 0.1916], ["O", "18h", 0.1389, 0.8611, 0.9392]], "relaxed_in": "r²SCAN", "before_relaxation": {"source": "a calculated one from the Alexandria database", "space_group": "R-3m", "cell": {"a": 7.396, "c": 17.329}, "sites": [["Ba", "6c", 0, 0, 0.3457], ["Mg", "3a", 0, 0, 0], ["Te", "9d", 0.5, 0, 0.5], ["O", "18h", 0.1302, 0.8698, 0.1938], ["O", "18h", 0.1383, 0.8617, 0.9395]]}}, "notes_on_the_results": {"notes": ["Through its 9 O, Ba shares faces with 3 Te, edges with 3 Ba, and corners with 3 Mg and 6 Te. Through its 6 O, Mg shares corners with 6 Ba and 6 Te. Through its 6 O, Te shares faces with 2 Ba, and corners with 4 Ba, 2 Mg and 4 Te (Te–O–Te 136°).", "No moments survive from a start with parallel spins.", "The band gap is indirect, from a point near k = (0.21, 0, 1.3) to Γ. The least direct gap lies at Γ. Here k is in the reciprocal axes of the conventional cell."]}, "run_times": {"relaxation_and_ground_state": ["The learned potential PET-MAD, first guess at the structure, which DFT may not use (18 atoms): 14 s on 4 vCPUs (AMD EPYC).", "Our DFT code, r²SCAN single point, 3 runs (18 atoms): from 8 s (3×3×3 k-mesh) to 16 s (175 k-points) on 4 vCPUs (AMD EPYC), summing to 38 s.", "Our DFT code, r²SCAN relaxation (18 atoms, 50 k-points, 5 steps): 15 s on 4 vCPUs (AMD EPYC).", "Our DFT code, r²SCAN single point with band energies, 3 runs (18 atoms, 50 k-points): from 10 s (bands at 11 k-points) to 16 s (bands at 33 k-points) on 4 vCPUs (AMD EPYC), summing to 39 s.", "Our DFT code, r²SCAN+SOC single point with band energies (18 atoms, 3×3×3 k-mesh, bands at 10 k-points): 10 s on 16 vCPUs (AMD EPYC).", "Together these used 9.7 vCPU-minutes."]}}